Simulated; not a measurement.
{"material": "amorphous HfO₂", "defect": "interstitial Au", "method": "These results are calculated by density functional theory, in the hybrid HSE06 unless a key names another functional. The film is modelled by 6 periodic cells, with no surface, which were chosen from 12 for a low energy and a wide gap. First the learned potential PET-MAD-S 1.6 quenched them from the melt at about 70 K/ps, with springs to keep hot anions from pairing. r²SCAN then aged each by keeping whichever of over 100 local disturbances lowered it, and r²SCAN+rVV10 relaxed it to zero stress. Plain r²SCAN then relaxed its atoms once more. Each site is a random hollow of a cell. The film only relaxes about the defect, and isn't melted or annealed with it, so an impurity that was there during growth may be bonded otherwise. The search can move the defect by a bond or more, and to another place at each charge. Our plane-wave PAW DFT code relaxed each charge at fixed volume and spin, first in r²SCAN (500 eV) from distorted starts and from the neighbouring charges' structures, and then in HSE06 (450 eV) from the best of those, at Γ. Spin–orbit coupling and zero-point motion are left out. Charged cells have Kumagai and Oba's correction, and vertical levels that of Gake et al., both in our own code, with the film's dielectric constants from perturbation theory in r²SCAN, at Γ in one to three of its cells.", "known_error": "In our tests, mostly on vacancies, H and main-group guests in oxides and nitrides, a site's thermodynamic level in HSE06 moved by 0.05 eV in VASP at the same structures (root mean square), by 0.2 in a cell four times as large, and by 0.2 with 60% more starts, which moved a mean of six sites by 0.1. Most hardly moved, and a few by 1 eV or more. Those starts moved HSE06's vertical levels by 0.4 eV, and formation energies in both HSE06 and r²SCAN by 0.2, apart from two sites in Si₃N₄. Where we compared them, HSE06's gaps of such cells lay from about 1.5 eV under measured ones (SiO₂ and AlN) to about 1 over (Nb₂O₅), so whether a level near an edge is in a real film's gap isn't settled.", "check_against_measurements": "In HSE06, eleven vertical levels in amorphous oxides were 0.9 eV from measured absorption, photoemission and detrapping energies (root mean square), which misses our bar of 0.6, though an absorption also has the attraction that these leave out. The error in a change was 1.2 eV, against 2.1 for predicting none. HSE06's thermodynamic levels in two silicate glasses failed against redox potentials in melts: under 80% of pairs were in order, and changes were worse than predicting none. A melt compensates each charge and these cells don't, and the errors follow the defect's charge, by about 1 eV for each unit.", "definitions": "A level is the Fermi level at which two relaxed charges are equal in energy, whatever barrier lies between them. A vertical level keeps the atoms of its first charge, and has no attraction between electron and hole. Each method's edges are its own highest filled and lowest empty levels of the same cell with nothing added. They can be tail states, and they and the film's own traps can lie on the miscoordinated atoms that a fast quench leaves. U is the level at which a charge gains an electron less that at which it loses one. It is given only at sites where every carrier is on or beside the defect, and the spin on the Au changes in both steps with no bond between anions made or broken, so its mean needn't be the difference of the mean levels. A carrier counts as spread if under about half of it lies in a sphere of 15 atoms' volume. So small a cell can't hold a shallow, hydrogen-like state. A state with no unpaired electron is spin-restricted. Each method has its own state of each charge, which is the lowest that it found, except that one with a spread carrier has to be 0.7 eV lower to count, and one with a carrier trapped elsewhere 0.5 eV. Charges that weren't tried can be lower, as the film itself can trap further carriers. A bond is any contact within 0.45 Å of the covalent radii's sum that no third atom bridges at over 80°. Formation energies have the Fermi level at the method's own valence edge, and exchange atoms with fcc Au. They leave out what the glass itself gained, where undoing the defect shows a gain. If the Au held all the change, its formal valence would be the charge. An atom's spin or share is that in its Voronoi cell.", "charges_tried": ["+3", "+2", "+1", "0", "−1"], "site": "5 of 6", "place_angstrom": [8.28, 5.63, 10.24], "the_host_cells_atoms_by_number_of_bonds_in_r2scan": {"Hf": {"5": 1, "6": 17, "7": 16, "8": 1, "9": 1}, "O": {"2": 2, "3": 48, "4": 22}}, "structure_before_relaxing_made_from_the_r2scan_host": {"lattice_angstrom": [[11.121, 0.202, -0.323], [0.203, 11.042, -0.149], [-0.323, -0.149, 10.817]], "positions_angstrom": {"Hf1": [4.98, 5.27, 3.17], "Hf2": [10.66, 5.91, 9.07], "Hf3": [10.78, 9.32, 4.62], "Hf4": [8.72, 0.39, 9.89], "Hf5": [2.32, 7.56, 9.04], "Hf6": [1.1, 0.61, 3.82], "Hf7": [5.89, 2.84, 9.09], "Hf8": [9.4, 3.11, 7.99], "Hf9": [2.0, 3.44, 8.98], "Hf10": [10.93, 4.09, 4.29], "Hf11": [3.6, 10.79, 1.56], "Hf12": [7.27, 9.58, 3.83], "Hf13": [7.41, 6.51, 8.43], "Hf14": [3.95, 2.83, 0.96], "Hf15": [3.06, 3.45, 5.33], "Hf16": [5.07, 8.08, 0.46], "Hf17": [4.77, 7.04, 6.09], "Hf18": [9.9, 5.91, 1.85], "Hf19": [1.32, 6.04, 6.31], "Hf20": [1.15, 1.34, 0.29], "Hf21": [9.69, 2.65, 1.61], "Hf22": [2.74, 8.35, 3.7], "Hf23": [10.43, 8.99, 8.41], "Hf24": [6.66, 0.23, 1.15], "Hf25": [2.11, 5.66, 0.87], "Hf26": [8.87, 1.4, 5.24], "Hf27": [3.83, 10.67, 5.91], "Hf28": [0.79, 0.04, 7.75], "Hf29": [7.2, 9.42, 6.94], "Hf30": [5.41, 1.33, 4.02], "Hf31": [8.52, 8.48, 0.38], "Hf32": [6.93, 5.32, 0.62], "Hf33": [4.43, 10.72, 9.2], "Hf34": [6.43, 3.91, 5.71], "Hf35": [0.59, 8.79, 1.26], "Hf36": [8.18, 6.65, 5.09], "O37": [8.67, 4.35, 1.07], "O38": [10.14, 7.97, 1.64], "O39": [5.57, 1.1, 10.1], "O40": [9.6, 5.77, 3.84], "O41": [1.12, 7.64, 5.08], "O42": [0.56, 7.69, 10.29], "O43": [5.56, 6.47, 1.66], "O44": [5.19, 10.17, 0.38], "O45": [9.01, 8.42, 4.2], "O46": [1.25, 2.38, 4.8], "O47": [3.94, 3.25, 9.78], "O48": [5.96, 7.8, 7.59], "O49": [0.91, 9.47, 3.23], "O50": [6.46, 4.76, 9.46], "O51": [1.7, 5.43, 9.55], "O52": [2.92, 0.15, 7.9], "O53": [0.31, 6.98, 7.92], "O54": [10.58, -0.02, 9.11], "O55": [3.12, 10.57, 3.61], "O56": [3.07, 6.75, 7.3], "O57": [9.07, 7.45, 9.44], "O58": [3.5, 6.95, 0.02], "O59": [9.49, 2.67, 3.74], "O60": [3.82, 1.52, 5.39], "O61": [0.0, 3.83, 8.78], "O62": [4.81, 3.33, 3.99], "O63": [5.56, 10.47, 4.6], "O64": [1.73, 7.18, 2.15], "O65": [0.06, 5.55, 0.54], "O66": [4.97, 1.23, 2.02], "O67": [7.13, 9.21, 1.81], "O68": [4.55, 5.03, 5.66], "O69": [10.21, 1.58, 6.78], "O70": [8.44, 3.38, 6.28], "O71": [6.57, 8.01, 5.03], "O72": [6.51, 7.24, 10.26], "O73": [10.36, 2.31, -0.39], "O74": [5.53, 10.49, 7.42], "O75": [10.8, 5.14, 6.0], "O76": [7.87, 2.03, 8.84], "O77": [2.0, 3.34, 0.27], "O78": [7.16, 0.42, 3.14], "O79": [8.53, 7.67, 6.91], "O80": [7.39, 10.06, 10.35], "O81": [1.75, 4.89, 4.66], "O82": [3.7, 8.69, 5.56], "O83": [8.36, -1.0, 8.35], "O84": [6.99, 5.67, 6.59], "O85": [2.42, 1.56, 2.18], "O86": [3.38, 4.58, 2.01], "O87": [4.05, 6.82, 4.01], "O88": [1.18, 1.61, 9.02], "O89": [6.84, 5.29, 4.09], "O90": [5.77, 3.83, 1.31], "O91": [3.92, 8.78, 2.04], "O92": [2.39, 3.99, 7.09], "O93": [8.87, 5.04, 8.53], "O94": [8.27, 1.39, 0.86], "O95": [10.12, 9.84, -0.04], "O96": [8.08, 10.58, 5.48], "O97": [11.11, 1.24, 1.8], "O98": [1.44, 9.28, 8.47], "O99": [1.82, 10.35, 0.72], "O100": [5.49, 3.0, 7.24], "O101": [10.67, 9.74, 6.53], "O102": [1.69, 10.79, 5.66], "O103": [6.91, 2.06, 5.01], "O104": [10.45, 11.26, 4.11], "O105": [3.31, 0.96, -0.1], "O106": [8.13, 6.72, 1.45], "O107": [3.96, 8.71, 9.39], "O108": [11.02, 4.19, 2.27], "Au109": [8.28, 5.63, 10.24]}}, "gap_in_hse06_ev": 5.72, "gap_in_r2scan_ev": 4.56, "levels": [{"charges": "+3/+2", "above_valence_edge_in_hse06_ev": 1.75, "below_conduction_edge_in_hse06_ev": 3.97, "above_valence_edge_in_r2scan_ev": 0.99}, {"charges": "+2/+1", "above_valence_edge_in_hse06_ev": 0.96, "below_conduction_edge_in_hse06_ev": 4.76, "above_valence_edge_in_r2scan_ev": 0.22}, {"charges": "+1/0", "above_valence_edge_in_hse06_ev": 3.87, "below_conduction_edge_in_hse06_ev": 1.85, "above_valence_edge_in_r2scan_ev": 2.98}, {"charges": "0/−1", "above_valence_edge_in_hse06_ev": 3.14, "below_conduction_edge_in_hse06_ev": 2.58, "above_valence_edge_in_r2scan_ev": 2.3}, {"charges": "+3/+1", "above_valence_edge_in_hse06_ev": 1.35, "below_conduction_edge_in_hse06_ev": 4.36, "above_valence_edge_in_r2scan_ev": 0.6}, {"charges": "+1/−1", "above_valence_edge_in_hse06_ev": 3.5, "below_conduction_edge_in_hse06_ev": 2.21, "above_valence_edge_in_r2scan_ev": 2.64}], "vertical_levels": [{"from_charge": "+3", "to_charge": "+2", "above_valence_edge_in_hse06_ev": 3.42, "below_conduction_edge_in_hse06_ev": 2.3}, {"from_charge": "+2", "to_charge": "+3", "above_valence_edge_in_hse06_ev": 0.06, "below_conduction_edge_in_hse06_ev": 5.66}, {"from_charge": "+2", "to_charge": "+1", "above_valence_edge_in_hse06_ev": 2.89, "below_conduction_edge_in_hse06_ev": 2.82}, {"from_charge": "+1", "to_charge": "0", "above_valence_edge_in_hse06_ev": 5.58, "below_conduction_edge_in_hse06_ev": 0.14}, {"from_charge": "0", "to_charge": "+1", "above_valence_edge_in_hse06_ev": 2.25, "below_conduction_edge_in_hse06_ev": 3.47}, {"from_charge": "0", "to_charge": "−1", "above_valence_edge_in_hse06_ev": 4.33, "below_conduction_edge_in_hse06_ev": 1.39}, {"from_charge": "−1", "to_charge": "0", "above_valence_edge_in_hse06_ev": 2.07, "below_conduction_edge_in_hse06_ev": 3.65}], "u_by_charge_in_hse06_ev": {"+2": -0.79, "+1": 2.91, "0": -0.73}, "states_in_hse06": [{"charge": "+3", "unpaired_electrons": 0, "carriers": "on or beside the defect", "lowest_of_the_charges_tried_at_fermi_levels": "below 1.35 eV", "formation_energy_in_r2scan_ev": -0.37, "correction_included_in_hse06_ev": 1.69, "bonds_of_the_added_Au": "O at 1.92, O at 1.98, O at 1.98, O at 2.03 Å", "other_minima": [{"uncorrected_energy_over_this_in_hse06_ev": 0.99, "unpaired_electrons": 2}], "unpaired_electrons_tried_in_either_method": [0, 2], "starts": {"HSE06": 2, "r²SCAN": 23}, "largest_force_ev_per_angstrom": 0.022, "relaxed_positions_of_atoms_that_moved_over_0.15_angstrom": {"Hf2": [10.66, 6.1, 9.11], "Hf3": [10.72, 9.17, 4.55], "Hf4": [8.57, 0.41, 9.67], "Hf8": [9.52, 3.56, 7.18], "Hf12": [7.22, 9.43, 3.82], "Hf13": [7.2, 6.58, 8.43], "Hf18": [10.39, 6.3, 2.08], "Hf20": [1.28, 1.42, 0.41], "Hf21": [9.57, 2.49, 1.76], "Hf26": [8.79, 1.08, 5.02], "Hf29": [7.05, 9.37, 6.89], "Hf30": [5.55, 1.34, 4.1], "Hf34": [6.25, 4.0, 5.67], "Hf36": [8.14, 6.49, 5.15], "O37": [8.35, 3.77, 0.54], "O38": [10.09, 8.32, 1.75], "O40": [9.87, 5.89, 4.03], "O45": [8.92, 8.27, 4.19], "O48": [5.83, 7.92, 7.7], "O54": [10.39, 0.09, 8.84], "O61": [-0.21, 3.8, 8.99], "O64": [1.41, 7.02, 2.16], "O68": [4.35, 5.03, 5.46], "O69": [10.0, 1.79, 6.44], "O70": [8.32, 4.42, 5.89], "O73": [10.42, 2.25, -0.18], "O75": [10.89, 4.68, 6.2], "O76": [7.89, 2.07, 8.61], "O78": [7.29, 0.4, 3.23], "O79": [8.38, 7.51, 6.92], "O81": [1.6, 4.87, 4.65], "O83": [8.26, -1.09, 8.26], "O84": [6.42, 5.78, 6.69], "O89": [6.76, 5.41, 4.07], "O91": [3.72, 8.74, 1.94], "O94": [8.41, 1.13, 0.83], "O95": [10.2, 9.8, -0.29], "O96": [8.09, 10.39, 5.43], "O103": [7.01, 2.12, 5.22], "O104": [10.47, 11.1, 3.97], "O106": [8.61, 6.41, 1.22], "O108": [10.71, 4.22, 2.22], "Au109": [9.4, 3.75, 9.93]}}, {"charge": "+2", "unpaired_electrons": 1, "carriers": "on or beside the defect", "formation_energy_in_r2scan_ev": 0.62, "correction_included_in_hse06_ev": 1.0, "bonds_of_the_added_Au": "O at 2.04, O at 2.08, O at 2.21, O at 2.41 Å", "atoms_with_most_spin": [{"atom": "Au109", "spin": 0.47}, {"atom": "O73", "spin": 0.17, "from_the_added_atom_angstrom": 2.2, "bonds": "Hf at 2.13, Au at 2.21, Hf at 2.21, Hf at 2.22 Å"}, {"atom": "O50", "spin": 0.15, "from_the_added_atom_angstrom": 2.4, "bonds": "Hf at 2.06, Hf at 2.08, Hf at 2.30, Au at 2.41 Å"}, {"atom": "O76", "spin": 0.12, "from_the_added_atom_angstrom": 2.0, "bonds": "Au at 2.04, Hf at 2.19, Hf at 2.24 Å"}], "unpaired_electrons_tried_in_either_method": [1], "starts": {"HSE06": 2, "r²SCAN": 18}, "largest_force_ev_per_angstrom": 0.034, "relaxed_positions_of_atoms_that_moved_over_0.15_angstrom": {"Hf3": [10.75, 9.1, 4.41], "Hf4": [8.81, 0.17, 9.96], "Hf7": [5.73, 2.91, 8.88], "Hf8": [9.55, 3.61, 7.26], "Hf10": [11.06, 3.98, 4.24], "Hf12": [7.21, 9.44, 3.83], "Hf21": [9.68, 2.51, 1.76], "Hf23": [10.33, 8.89, 8.06], "Hf26": [8.89, 1.08, 5.07], "Hf30": [5.6, 1.34, 4.1], "Hf36": [8.19, 6.48, 5.15], "O39": [5.66, 1.16, 9.88], "O40": [9.83, 5.79, 3.94], "O45": [8.93, 8.26, 4.15], "O48": [5.9, 7.95, 7.7], "O53": [0.19, 6.85, 7.8], "O54": [10.53, -0.22, 8.97], "O61": [-0.15, 3.83, 8.94], "O62": [5.01, 3.32, 4.02], "O68": [4.44, 5.08, 5.44], "O69": [10.08, 1.74, 6.52], "O70": [8.4, 4.42, 5.8], "O73": [10.32, 2.11, -0.32], "O75": [10.95, 4.72, 6.12], "O76": [7.85, 2.61, 8.21], "O78": [7.3, 0.39, 3.21], "O84": [6.54, 5.8, 6.69], "O89": [6.78, 5.44, 4.05], "O93": [8.87, 5.29, 8.32], "O95": [10.09, 9.96, 0.21], "O96": [8.07, 10.43, 5.43], "O98": [1.39, 9.17, 8.21], "O100": [5.18, 3.12, 7.05], "O101": [10.62, 9.73, 6.28], "O103": [7.07, 2.11, 5.23], "O104": [10.47, 11.06, 3.93], "Au109": [8.41, 3.43, 10.0]}}, {"charge": "+1", "unpaired_electrons": 0, "carriers": "on or beside the defect", "lowest_of_the_charges_tried_at_fermi_levels": "above 1.35 eV and below 3.50 eV", "formation_energy_in_r2scan_ev": 0.83, "correction_included_in_hse06_ev": 0.42, "bonds_of_the_added_Au": "O at 2.00, O at 2.01, Hf at 2.66, Hf at 2.71 Å", "unpaired_electrons_tried_in_either_method": [0, 2], "starts": {"HSE06": 1, "r²SCAN": 17}, "largest_force_ev_per_angstrom": 0.021, "relaxed_positions_of_atoms_that_moved_over_0.15_angstrom": {"Hf3": [10.77, 9.12, 4.43], "Hf4": [8.84, 0.06, 10.01], "Hf7": [5.63, 3.01, 8.8], "Hf8": [9.53, 3.74, 7.12], "Hf9": [1.85, 3.42, 9.01], "Hf10": [11.12, 4.0, 4.17], "Hf15": [3.22, 3.39, 5.48], "Hf23": [10.35, 8.85, 8.06], "Hf26": [8.87, 1.13, 5.03], "Hf30": [5.59, 1.37, 4.08], "O39": [5.63, 1.23, 9.77], "O40": [9.84, 5.82, 3.88], "O42": [0.5, 7.75, 10.16], "O48": [5.92, 7.95, 7.71], "O53": [0.21, 6.83, 7.81], "O54": [10.56, -0.3, 9.02], "O60": [3.89, 1.47, 5.26], "O61": [-0.14, 3.85, 8.85], "O62": [4.98, 3.33, 4.05], "O68": [4.44, 5.1, 5.45], "O69": [9.97, 1.82, 6.51], "O70": [8.41, 4.54, 5.69], "O73": [10.36, 2.11, -0.26], "O75": [10.93, 4.78, 6.03], "O76": [7.45, 3.03, 7.76], "O78": [7.33, 0.42, 3.22], "O84": [6.51, 5.81, 6.72], "O87": [4.16, 6.94, 3.98], "O89": [6.74, 5.45, 4.07], "O93": [8.86, 5.26, 8.38], "O95": [10.09, 9.94, 0.34], "O98": [1.43, 9.14, 8.2], "O100": [4.92, 3.15, 6.98], "O101": [10.64, 9.74, 6.3], "O103": [7.06, 2.15, 5.17], "O104": [10.49, 11.08, 3.96], "Au109": [8.59, 2.68, 9.37]}}, {"charge": "0", "unpaired_electrons": 1, "carriers": "on or beside the defect", "formation_energy_in_r2scan_ev": 3.82, "bonds_of_the_added_Au": "O at 2.24, O at 2.37, Hf at 2.75, Hf at 2.79, Hf at 2.81 Å", "atoms_with_most_spin": [{"atom": "Au109", "spin": 0.38}, {"atom": "O76", "spin": 0.18, "from_the_added_atom_angstrom": 2.4, "bonds": "Hf at 2.11, Hf at 2.14, Hf at 2.17, Au at 2.37 Å"}], "unpaired_electrons_tried_in_either_method": [1], "starts": {"HSE06": 1, "r²SCAN": 17}, "largest_force_ev_per_angstrom": 0.033, "relaxed_positions_of_atoms_that_moved_over_0.15_angstrom": {"Hf3": [10.76, 9.11, 4.42], "Hf4": [8.86, 0.15, 9.98], "Hf7": [5.64, 3.03, 8.78], "Hf8": [9.4, 3.71, 7.22], "Hf9": [1.81, 3.42, 9.01], "Hf10": [11.04, 4.0, 4.24], "Hf13": [7.25, 6.62, 8.47], "Hf15": [3.2, 3.4, 5.49], "Hf20": [1.27, 1.34, 0.4], "Hf23": [10.33, 8.86, 8.07], "Hf26": [8.85, 1.15, 4.99], "O39": [5.59, 1.25, 9.79], "O40": [9.84, 5.85, 3.9], "O47": [3.81, 3.35, 9.77], "O48": [5.89, 7.98, 7.69], "O50": [6.23, 4.92, 9.45], "O53": [0.18, 6.84, 7.82], "O54": [10.57, -0.29, 8.99], "O60": [3.84, 1.46, 5.24], "O61": [-0.2, 3.84, 8.9], "O68": [4.44, 5.11, 5.46], "O69": [9.88, 1.84, 6.51], "O70": [8.44, 4.54, 5.67], "O73": [10.44, 2.03, -0.27], "O75": [10.9, 4.77, 6.1], "O76": [7.31, 3.19, 7.5], "O78": [7.3, 0.4, 3.22], "O84": [6.53, 5.86, 6.68], "O87": [4.15, 6.93, 3.97], "O89": [6.75, 5.45, 4.06], "O93": [8.81, 5.29, 8.43], "O95": [10.1, 9.97, 0.3], "O97": [11.24, 1.3, 1.9], "O98": [1.43, 9.13, 8.21], "O100": [4.83, 3.12, 6.97], "O101": [10.64, 9.72, 6.3], "O103": [7.04, 2.16, 5.08], "O104": [10.5, 11.09, 3.98], "Au109": [8.31, 2.83, 9.62]}}, {"charge": "−1", "unpaired_electrons": 0, "carriers": "on or beside the defect", "lowest_of_the_charges_tried_at_fermi_levels": "above 3.50 eV", "formation_energy_in_r2scan_ev": 6.11, "correction_included_in_hse06_ev": -0.25, "bonds_of_the_added_Au": "O at 2.37, Hf at 2.72, Hf at 2.74, Hf at 2.85 Å", "other_minima": [{"uncorrected_energy_over_this_in_hse06_ev": 0.2, "unpaired_electrons": 0}], "unpaired_electrons_tried_in_either_method": [0], "starts": {"HSE06": 2, "r²SCAN": 17}, "largest_force_ev_per_angstrom": 0.027, "relaxed_positions_of_atoms_that_moved_over_0.15_angstrom": {"Hf3": [10.76, 9.12, 4.42], "Hf4": [8.88, 0.22, 9.97], "Hf7": [5.69, 3.05, 8.78], "Hf8": [9.3, 3.69, 7.28], "Hf9": [1.79, 3.42, 9.01], "Hf13": [7.22, 6.66, 8.46], "Hf15": [3.19, 3.41, 5.51], "Hf20": [1.3, 1.33, 0.43], "Hf23": [10.32, 8.87, 8.08], "Hf26": [8.84, 1.17, 4.96], "O37": [8.63, 4.33, 1.34], "O39": [5.55, 1.27, 9.85], "O40": [9.84, 5.89, 3.93], "O47": [3.81, 3.35, 9.76], "O48": [5.87, 8.02, 7.66], "O50": [6.15, 5.0, 9.43], "O53": [0.18, 6.85, 7.84], "O54": [10.57, -0.27, 8.96], "O60": [3.81, 1.46, 5.23], "O61": [-0.24, 3.83, 8.93], "O68": [4.43, 5.12, 5.45], "O69": [9.83, 1.86, 6.51], "O70": [8.44, 4.55, 5.67], "O72": [6.51, 7.42, 10.28], "O73": [10.52, 1.98, -0.25], "O74": [5.53, 10.63, 7.34], "O75": [10.88, 4.78, 6.14], "O76": [7.24, 3.24, 7.4], "O84": [6.53, 5.89, 6.66], "O85": [2.59, 1.57, 2.17], "O87": [4.15, 6.94, 3.95], "O89": [6.75, 5.47, 4.04], "O92": [2.27, 4.05, 7.17], "O93": [8.78, 5.34, 8.42], "O94": [8.42, 1.24, 1.03], "O95": [10.12, 9.96, 0.25], "O97": [11.29, 1.32, 1.94], "O98": [1.43, 9.13, 8.23], "O100": [4.81, 3.13, 6.96], "O101": [10.65, 9.7, 6.3], "O103": [7.03, 2.18, 5.03], "O104": [10.51, 11.1, 4.0], "Au109": [8.21, 2.87, 9.79]}}]}